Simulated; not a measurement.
{"formula": "CsNbB2O6", "space_group": "Pmn2_1", "property": "a calculation that gave no result", "of": "the paramagnet's gap, local moments and mass enhancement, from its d electrons' repulsion", "method": {"name": "DFT+DMFT, starting from the crystal as relaxed in r²SCAN", "program": "Quantum ESPRESSO 7.5", "settings": {"double_counting": "following", "bands": "pbesol", "kelvin": 600, "anion_u": true}, "in_general": "Dynamical mean-field theory solves open d shells' density–density repulsion by quantum Monte Carlo, without magnetic order, spin–orbit coupling or correlations between atoms. It starts from DFT, with a fixed U lowering anions' p levels. U is from linear response (±0.5 eV), and J 70% of the atom's. Gaps are mostly within 1 eV of measurement (Fe₂O₃'s is nearly doubled), γ within about threefold. Some Mott insulators stay metallic. This calculation starts from PBEsol's bands. In our tests its gaps on r²SCAN's and PBEsol's bands differed by up to about 0.8 eV, either way. On r²SCAN's its γ was lower in 9 of 10 metals, typically by 15%, and so further below measurement in 8. On r²SCAN's bands over a third of the high-spin oxides of Mn, Fe and Co didn't settle, and so got no values. On PBEsol's, the fluoride MnF₂'s gap is 2 to 4 eV too narrow. Quantum ESPRESSO gives the bands and U. TRIQS gives the orbitals and lattice sums, and w2dynamics the Monte Carlo, which TRIQS repeats. Our own scripts run the loop, fit the self-energy, and derive gaps, masses and γ."}, "notes": ["Its times may leave out other runs that it had begun."], "structure": {"cell": {"a": 7.579, "b": 3.996, "c": 9.766}, "sites": [["Cs", "2a", 0, 0.0305, 0], ["Nb", "2a", 0, 0.3859, 0.3897], ["B", "4b", 0.1632, 0.5111, 0.678], ["O", "2a", 0, 0.5346, 0.7439], ["O", "2a", 0, 0.937, 0.3889], ["O", "4b", 0.1765, 0.4408, 0.5429], ["O", "4b", 0.191, 0.4346, 0.2551]], "relaxed_in": "r²SCAN", "starting_structure": "a measured one from the Crystallography Open Database"}, "notes_on_the_results": {"notes": ["In PBEsol without spin, the d shell of Nb has under 0.25 states in the nearest 1.5 eV of the filled bands or of the empty ones. That is this method's cut-off, so it finds no open shell to correlate."]}, "run_times": {"this_calculation": ["Quantum ESPRESSO, PBEsol ground state with its orbital projections (20 atoms): 62 s on 16 vCPUs (Intel Xeon)."]}}